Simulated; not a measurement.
{"series": "Oxygen vacancies in amorphous In–Zn oxide (In:Zn = 1:3)", "what_changes": "the site, named by the metals about the O that was taken out", "about": "These values are gathered from the members' own records, and the series may have further members that aren't given here. A pair of members is compared in the methods that have both. The methods disagree on it if two put it in opposite orders, each by more than any stated margin, and it's otherwise too close to tell if one is within that margin. Signs are counted likewise. A percentage is null where the mean size is within the margin. Agreement between methods doesn't show that they're right.", "quantities": [{"quantity": "the level (+2/0) from the conduction edge, in eV"}, {"quantity": "the level (+2/0) from the conduction edge once each charge has made the most downhill of its lowest few hops, if any, in eV"}, {"quantity": "the level (+2/0) from the conduction edge with both charges at the chosen site, before any settling elsewhere, in eV"}, {"quantity": "the formation energy at charge +2, in eV", "methods_and_checks": ["Plane-wave PAW DFT, in periodic amorphous cells of about 72 metal atoms that a learned potential quenched and r²SCAN relaxed. r²SCAN found the structures, and the hybrids are single points there. DD-PBE0 has 1/ε∞ of exact exchange, and HISS is a double range-separated hybrid. \"HSE06, relaxed\" is no single point, but has each structure converged again in HSE06. At each charge DFT relaxed starting structures about the site, and for a full shell that stayed there a learned potential proposed more. The lowest form at the site was taken, which needn't be the lowest in the cell. Where hops were searched, it then settled, step by step, into any lower minimum that it reaches with its electrons kept, either over less than 0.2 eV or, if that minimum is no hop away, by a way no higher than its lowest hop. Values are for the settled form unless they say otherwise. A vacancy lies at that O site of the perfect film which is left over when all O are matched to those by the least movement, so it can move while trapped electrons stay on some of the same metals. An ionised one often settles at another site, and its main level then includes that move. Annealing, which wasn't done, would let an ionised one find lower sites and the glass close up further about it, and so raise its levels. A formation energy has the Fermi level at the conduction edge, counts O from ½O₂ and H from ½H₂ at rest, and has Kumagai and Oba's correction for a charge's images. A level (q/q′) is the Fermi level at which those charges tie. Levels are counted from the same method's conduction edge in the perfect cell, with its atoms at rest, so a negative one is in the gap and a positive one in the band. A site that has no such form, as one that traps nothing, has no value. From each method's conduction edge, 29 levels lay on average 0.57 eV higher in r²SCAN than in the RPA with G₀W₀'s edge, and 0.40 higher in HSE06 (19 and 14% of G₀W₀'s gap). DD-PBE0's and HISS's differed from the RPA's by 2 and 5% of it (root mean squares), though their gaps are 17% wider. In a larger sample r²SCAN's offset from the RPA was about 60% greater in Ga₂O₃ than in In-rich films, and HSE06's 35% (from seven and eight levels), so both probably understate a fall in levels with Ga. Shallow forms may ionise in a larger cell, and are commonest in films with little Ga. We found no measured thermodynamic level or formation energy of this defect in an amorphous film, so those and their trends with composition are unchecked. In crystalline ZnO, each method makes the vacancy deep, with no stable +1 charge, as is observed. Its filled level's depth there was 32% (1.0 eV) less than its absorption peak's energy in HSE06, which misses our bar of 0.8 eV, and 9 to 11% less in DD-PBE0 and HISS. With no bar set, 53 neutral vacancies' filled levels in amorphous InGaZnO₄ were compared with the mean optical depths of states in two sorts of transistor, which were put down to vacancies only by comparison with DFT. On average HSE06's were 17 and 31% too shallow, DD-PBE0's 36 and 13% too deep, and HISS's within 15%. HSE06's gap of amorphous InGaZnO₄ is 21% under measured ones, and DD-PBE0's and HISS's are 8 to 9% over."], "members": [{"member": "cell 1, site 129 (In3Zn)", "r²SCAN": 2.19, "HSE06": 2.37, "DD-PBE0": 3.01, "HISS": 3.47, "HSE06, relaxed": 2.41}, {"member": "cell 1, site 89 (InZn3)", "r²SCAN": 3.22, "HSE06": 3.6, "DD-PBE0": 4.24, "HISS": 4.9, "HSE06, relaxed": 3.64}, {"member": "cell 1, site 91 (InZn3)", "note": "Its own metals are Zn4.", "r²SCAN": 2.49, "HSE06": 2.72, "DD-PBE0": 3.35, "HISS": 3.74, "HSE06, relaxed": 2.77}, {"member": "cell 1, site 94 (In2Zn)", "r²SCAN": 2.74, "HSE06": 3.0, "DD-PBE0": 3.64, "HISS": 4.07, "HSE06, relaxed": 3.06}, {"member": "cell 2, site 113 (In2Zn2)", "note": "Its own metals are InZn4.", "r²SCAN": 1.85, "HSE06": 2.08, "DD-PBE0": 2.71, "HISS": 3.09, "HSE06, relaxed": 2.13}, {"member": "cell 2, site 122 (In2Zn2)", "r²SCAN": 2.38, "HSE06": 2.48, "DD-PBE0": 3.12, "HISS": 3.35, "HSE06, relaxed": 2.52}, {"member": "cell 2, site 130 (InZn3)", "note": "Its own metals are In2Zn2.", "r²SCAN": 2.83, "HSE06": 2.93, "DD-PBE0": 3.56, "HISS": 3.81, "HSE06, relaxed": 2.97}, {"member": "cell 2, site 141 (InZn3)", "note": "Its own metals are In3Zn.", "r²SCAN": 2.1, "HSE06": 2.2, "DD-PBE0": 2.83, "HISS": 3.01, "HSE06, relaxed": 2.23}, {"member": "cell 3, site 102 (In2Zn2)", "note": "Its own metals are In4.", "r²SCAN": 3.49, "HSE06": 3.61, "DD-PBE0": 4.25, "HISS": 4.58, "HSE06, relaxed": 3.64}, {"member": "cell 3, site 128 (InZn3)", "r²SCAN": 2.52, "HSE06": 2.77, "DD-PBE0": 3.41, "HISS": 3.96, "HSE06, relaxed": 2.81}, {"member": "cell 3, site 134 (InZn3)", "note": "Its defect led to a lower form of the cell.", "r²SCAN": 2.62, "HSE06": 2.86, "DD-PBE0": 3.5, "HISS": 3.98, "HSE06, relaxed": 2.88}, {"member": "cell 3, site 77 (In2Zn2)", "note": "Its own metals are Zn4.", "r²SCAN": 2.73, "HSE06": 2.93, "DD-PBE0": 3.57, "HISS": 3.93, "HSE06, relaxed": 2.97}, {"member": "cell 4, site 100 (InZn3)", "r²SCAN": 1.92, "HSE06": 2.17, "DD-PBE0": 2.81, "HISS": 3.29, "HSE06, relaxed": 2.21}, {"member": "cell 4, site 120 (In2Zn2)", "r²SCAN": 2.94, "HSE06": 3.07, "DD-PBE0": 3.72, "HISS": 4.05, "HSE06, relaxed": 3.08}, {"member": "cell 4, site 144 (Zn4)", "r²SCAN": 3.53, "HSE06": 3.79, "DD-PBE0": 4.42, "HISS": 4.77, "HSE06, relaxed": 3.83}, {"member": "cell 4, site 77 (InZn3)", "r²SCAN": 2.41, "HSE06": 2.68, "DD-PBE0": 3.32, "HISS": 3.76, "HSE06, relaxed": 2.71}, {"member": "cell 5, site 112 (InZn3)", "note": "Its own metals are Zn4. Its defect led to a lower form of the cell.", "r²SCAN": 1.72, "HSE06": 1.94, "DD-PBE0": 2.57, "HISS": 2.89, "HSE06, relaxed": 1.97}, {"member": "cell 5, site 138 (In3Zn)", "r²SCAN": 1.76, "HSE06": 2.09, "DD-PBE0": 2.72, "HISS": 3.15, "HSE06, relaxed": 2.09}, {"member": "cell 5, site 72 (Zn4)", "r²SCAN": 3.61, "HSE06": 3.92, "DD-PBE0": 4.56, "HISS": 4.98, "HSE06, relaxed": 3.96}, {"member": "cell 5, site 93 (In2Zn)", "note": "Its own metals are InZn3.", "r²SCAN": 2.91, "HSE06": 3.29, "DD-PBE0": 3.93, "HISS": 4.39, "HSE06, relaxed": 3.26}, {"member": "cell 6, site 104 (Zn4)", "r²SCAN": 2.14, "HSE06": 2.48, "DD-PBE0": 3.13, "HISS": 3.91, "HSE06, relaxed": 2.51}, {"member": "cell 6, site 133 (In2Zn)", "r²SCAN": 2.33, "HSE06": 2.57, "DD-PBE0": 3.21, "HISS": 3.51, "HSE06, relaxed": 2.62}, {"member": "cell 6, site 146 (InZn3)", "note": "Its own metals are In2Zn2.", "r²SCAN": 1.26, "HSE06": 1.53, "DD-PBE0": 2.17, "HISS": 2.64, "HSE06, relaxed": 1.57}, {"member": "cell 6, site 74 (In2Zn2)", "note": "Its own metals are InZn3.", "r²SCAN": 3.21, "HSE06": 3.46, "DD-PBE0": 4.1, "HISS": 4.45, "HSE06, relaxed": 3.5}, {"member": "cell 7, site 129 (InZn3)", "note": "Its defect led to a lower form of the cell.", "r²SCAN": 3.2, "HSE06": 3.45, "DD-PBE0": 4.09, "HISS": 4.47, "HSE06, relaxed": 3.5}, {"member": "cell 7, site 131 (InZn3)", "note": "Its own metals are InZn2.", "r²SCAN": 0.95, "HSE06": 1.09, "DD-PBE0": 1.72, "HISS": 1.95, "HSE06, relaxed": 1.16}, {"member": "cell 7, site 83 (InZn3)", "r²SCAN": 2.76, "HSE06": 2.95, "DD-PBE0": 3.59, "HISS": 3.93, "HSE06, relaxed": 3.01}, {"member": "cell 7, site 93 (In2Zn2)", "r²SCAN": 2.35, "HSE06": 2.49, "DD-PBE0": 3.13, "HISS": 3.38, "HSE06, relaxed": 2.54}], "agreement": {"margin": 0.05, "all methods": {"on_each_member's_sign": {"agree": 28, "disagree": 0}, "on_each_pair's_order": {"agree": 331, "disagree": 19, "too_close_to_tell": 28}}, "HSE06 against r²SCAN": {"on_each_member's_sign": {"agree": 28, "disagree": 0}, "on_each_pair's_order": {"agree": 353, "disagree": 1, "too_close_to_tell": 24}, "mean_difference": 0.227, "mean_absolute_difference_as_percent_of_the_mean_size": 9.1, "mean_absolute_difference_in_changes_between_members_as_percent_of_their_mean_size": 12.1}, "DD-PBE0 against r²SCAN": {"on_each_member's_sign": {"agree": 28, "disagree": 0}, "on_each_pair's_order": {"agree": 353, "disagree": 1, "too_close_to_tell": 24}, "mean_difference": 0.865, "mean_absolute_difference_as_percent_of_the_mean_size": 34.5, "mean_absolute_difference_in_changes_between_members_as_percent_of_their_mean_size": 12.3}, "HISS against r²SCAN": {"on_each_member's_sign": {"agree": 28, "disagree": 0}, "on_each_pair's_order": {"agree": 331, "disagree": 19, "too_close_to_tell": 28}, "mean_difference": 1.26, "mean_absolute_difference_as_percent_of_the_mean_size": 50.2, "mean_absolute_difference_in_changes_between_members_as_percent_of_their_mean_size": 29.6}, "HSE06, relaxed against r²SCAN": {"on_each_member's_sign": {"agree": 28, "disagree": 0}, "on_each_pair's_order": {"agree": 353, "disagree": 1, "too_close_to_tell": 24}, "mean_difference": 0.264, "mean_absolute_difference_as_percent_of_the_mean_size": 10.5, "mean_absolute_difference_in_changes_between_members_as_percent_of_their_mean_size": 11.4}}}, {"quantity": "the formation energy at charge 0, in eV", "methods_and_checks": ["Plane-wave PAW DFT, in periodic amorphous cells of about 72 metal atoms that a learned potential quenched and r²SCAN relaxed. r²SCAN found the structures, and the hybrids are single points there. DD-PBE0 has 1/ε∞ of exact exchange, and HISS is a double range-separated hybrid. \"HSE06, relaxed\" is no single point, but has each structure converged again in HSE06. At each charge DFT relaxed starting structures about the site, and for a full shell that stayed there a learned potential proposed more. The lowest form at the site was taken, which needn't be the lowest in the cell. Where hops were searched, it then settled, step by step, into any lower minimum that it reaches with its electrons kept, either over less than 0.2 eV or, if that minimum is no hop away, by a way no higher than its lowest hop. Values are for the settled form unless they say otherwise. A vacancy lies at that O site of the perfect film which is left over when all O are matched to those by the least movement, so it can move while trapped electrons stay on some of the same metals. An ionised one often settles at another site, and its main level then includes that move. Annealing, which wasn't done, would let an ionised one find lower sites and the glass close up further about it, and so raise its levels. A formation energy has the Fermi level at the conduction edge, counts O from ½O₂ and H from ½H₂ at rest, and has Kumagai and Oba's correction for a charge's images. A level (q/q′) is the Fermi level at which those charges tie. Levels are counted from the same method's conduction edge in the perfect cell, with its atoms at rest, so a negative one is in the gap and a positive one in the band. A site that has no such form, as one that traps nothing, has no value. From each method's conduction edge, 29 levels lay on average 0.57 eV higher in r²SCAN than in the RPA with G₀W₀'s edge, and 0.40 higher in HSE06 (19 and 14% of G₀W₀'s gap). DD-PBE0's and HISS's differed from the RPA's by 2 and 5% of it (root mean squares), though their gaps are 17% wider. In a larger sample r²SCAN's offset from the RPA was about 60% greater in Ga₂O₃ than in In-rich films, and HSE06's 35% (from seven and eight levels), so both probably understate a fall in levels with Ga. Shallow forms may ionise in a larger cell, and are commonest in films with little Ga. We found no measured thermodynamic level or formation energy of this defect in an amorphous film, so those and their trends with composition are unchecked. In crystalline ZnO, each method makes the vacancy deep, with no stable +1 charge, as is observed. Its filled level's depth there was 32% (1.0 eV) less than its absorption peak's energy in HSE06, which misses our bar of 0.8 eV, and 9 to 11% less in DD-PBE0 and HISS. With no bar set, 53 neutral vacancies' filled levels in amorphous InGaZnO₄ were compared with the mean optical depths of states in two sorts of transistor, which were put down to vacancies only by comparison with DFT. On average HSE06's were 17 and 31% too shallow, DD-PBE0's 36 and 13% too deep, and HISS's within 15%. HSE06's gap of amorphous InGaZnO₄ is 21% under measured ones, and DD-PBE0's and HISS's are 8 to 9% over."], "members": [{"member": "cell 1, site 129 (In3Zn)", "note": "Its trapped form is shallow in r²SCAN.", "r²SCAN": 3.46, "HSE06": 3.29, "DD-PBE0": 3.34, "HISS": 3.92, "HSE06, relaxed": 3.28}, {"member": "cell 1, site 89 (InZn3)", "r²SCAN": 3.46, "HSE06": 3.32, "DD-PBE0": 3.34, "HISS": 3.9}, {"member": "cell 1, site 91 (InZn3)", "note": "Its trapped form is shallow in r²SCAN.", "r²SCAN": 3.21, "HSE06": 3.03, "DD-PBE0": 3.05, "HISS": 3.49, "HSE06, relaxed": 3.03}, {"member": "cell 1, site 94 (In2Zn)", "note": "Its trapped form is shallow in r²SCAN.", "r²SCAN": 3.61, "HSE06": 3.42, "DD-PBE0": 3.45, "HISS": 3.96, "HSE06, relaxed": 3.41}, {"member": "cell 2, site 113 (In2Zn2)", "note": "Its trapped form is shallow in r²SCAN.", "r²SCAN": 3.44, "HSE06": 3.24, "DD-PBE0": 3.26, "HISS": 3.77, "HSE06, relaxed": 3.21}, {"member": "cell 2, site 122 (In2Zn2)", "r²SCAN": 3.41, "HSE06": 3.14, "DD-PBE0": 3.16, "HISS": 3.47, "HSE06, relaxed": 3.14}, {"member": "cell 2, site 130 (InZn3)", "r²SCAN": 3.35, "HSE06": 3.09, "DD-PBE0": 3.12, "HISS": 3.6, "HSE06, relaxed": 3.1}, {"member": "cell 2, site 141 (InZn3)", "r²SCAN": 4.17, "HSE06": 4.01, "DD-PBE0": 4.03, "HISS": 4.46, "HSE06, relaxed": 4.01}, {"member": "cell 3, site 102 (In2Zn2)", "r²SCAN": 3.7, "HSE06": 3.46, "DD-PBE0": 3.48, "HISS": 3.91, "HSE06, relaxed": 3.46}, {"member": "cell 3, site 128 (InZn3)", "r²SCAN": 4.03, "HSE06": 3.88, "DD-PBE0": 3.9, "HISS": 4.35, "HSE06, relaxed": 3.87}, {"member": "cell 3, site 134 (InZn3)", "note": "Its defect led to a lower form of the cell. Its trapped form is shallow in r²SCAN.", "r²SCAN": 3.52, "HSE06": 3.41, "DD-PBE0": 3.45, "HISS": 4.09, "HSE06, relaxed": 3.4}, {"member": "cell 3, site 77 (In2Zn2)", "note": "Its trapped form is shallow in r²SCAN.", "r²SCAN": 3.41, "HSE06": 3.2, "DD-PBE0": 3.23, "HISS": 3.64, "HSE06, relaxed": 3.2}, {"member": "cell 4, site 100 (InZn3)", "note": "Its trapped form is shallow in r²SCAN.", "r²SCAN": 4.05, "HSE06": 3.85, "DD-PBE0": 3.87, "HISS": 4.3, "HSE06, relaxed": 3.84}, {"member": "cell 4, site 120 (In2Zn2)", "note": "Its trapped form is shallow in r²SCAN.", "r²SCAN": 3.61, "HSE06": 3.34, "DD-PBE0": 3.37, "HISS": 3.8, "HSE06, relaxed": 3.33}, {"member": "cell 4, site 144 (Zn4)", "r²SCAN": 3.65, "HSE06": 3.53, "DD-PBE0": 3.55, "HISS": 3.94, "HSE06, relaxed": 3.52}, {"member": "cell 4, site 77 (InZn3)", "note": "Its trapped form is shallow in r²SCAN.", "r²SCAN": 3.82, "HSE06": 3.63, "DD-PBE0": 3.66, "HISS": 4.16, "HSE06, relaxed": 3.63}, {"member": "cell 5, site 138 (In3Zn)", "note": "Its trapped form is shallow in r²SCAN.", "r²SCAN": 2.72, "HSE06": 2.6, "DD-PBE0": 2.61, "HISS": 3.06, "HSE06, relaxed": 2.58}, {"member": "cell 5, site 72 (Zn4)", "r²SCAN": 4.08, "HSE06": 3.91, "DD-PBE0": 3.93, "HISS": 4.34, "HSE06, relaxed": 3.9}, {"member": "cell 5, site 93 (In2Zn)", "r²SCAN": 3.33, "HSE06": 3.17, "DD-PBE0": 3.19, "HISS": 3.63, "HSE06, relaxed": 3.16}, {"member": "cell 6, site 104 (Zn4)", "note": "Its trapped form is shallow in r²SCAN.", "r²SCAN": 3.24, "HSE06": 3.21, "DD-PBE0": 3.24, "HISS": 3.95, "HSE06, relaxed": 3.21}, {"member": "cell 6, site 133 (In2Zn)", "note": "Its trapped form is shallow in r²SCAN.", "r²SCAN": 3.4, "HSE06": 3.3, "DD-PBE0": 3.33, "HISS": 3.8, "HSE06, relaxed": 3.27}, {"member": "cell 6, site 146 (InZn3)", "r²SCAN": 3.9, "HSE06": 3.75, "DD-PBE0": 3.77, "HISS": 4.2, "HSE06, relaxed": 3.74}, {"member": "cell 6, site 74 (In2Zn2)", "note": "Its trapped form is shallow in r²SCAN.", "r²SCAN": 3.98, "HSE06": 3.8, "DD-PBE0": 3.83, "HISS": 4.28, "HSE06, relaxed": 3.8}, {"member": "cell 7, site 129 (InZn3)", "note": "Its defect led to a lower form of the cell.", "r²SCAN": 3.75, "HSE06": 3.59, "DD-PBE0": 3.61, "HISS": 4.1, "HSE06, relaxed": 3.58}, {"member": "cell 7, site 131 (InZn3)", "note": "Its trapped form is shallow in r²SCAN.", "r²SCAN": 3.24, "HSE06": 3.04, "DD-PBE0": 3.07, "HISS": 3.43, "HSE06, relaxed": 3.04}, {"member": "cell 7, site 83 (InZn3)", "note": "Its trapped form is shallow in r²SCAN.", "r²SCAN": 3.74, "HSE06": 3.57, "DD-PBE0": 3.59, "HISS": 4.09, "HSE06, relaxed": 3.56}, {"member": "cell 7, site 93 (In2Zn2)", "r²SCAN": 3.35, "HSE06": 3.08, "DD-PBE0": 3.11, "HISS": 3.53, "HSE06, relaxed": 3.08}], "agreement": {"margin": 0.05, "all methods": {"on_each_member's_sign": {"agree": 27, "disagree": 0}, "on_each_pair's_order": {"agree": 272, "disagree": 17, "too_close_to_tell": 62}}, "HSE06 against r²SCAN": {"on_each_member's_sign": {"agree": 27, "disagree": 0}, "on_each_pair's_order": {"agree": 294, "disagree": 4, "too_close_to_tell": 53}, "mean_difference": -0.177, "mean_absolute_difference_as_percent_of_the_mean_size": 4.9, "mean_absolute_difference_in_changes_between_members_as_percent_of_their_mean_size": 16.8}, "DD-PBE0 against r²SCAN": {"on_each_member's_sign": {"agree": 27, "disagree": 0}, "on_each_pair's_order": {"agree": 295, "disagree": 4, "too_close_to_tell": 52}, "mean_difference": -0.151, "mean_absolute_difference_as_percent_of_the_mean_size": 4.2, "mean_absolute_difference_in_changes_between_members_as_percent_of_their_mean_size": 16.8}, "HISS against r²SCAN": {"on_each_member's_sign": {"agree": 27, "disagree": 0}, "on_each_pair's_order": {"agree": 280, "disagree": 17, "too_close_to_tell": 54}, "mean_difference": 0.316, "mean_absolute_difference_as_percent_of_the_mean_size": 8.8, "mean_absolute_difference_in_changes_between_members_as_percent_of_their_mean_size": 35.6}, "HSE06, relaxed against r²SCAN": {"on_each_member's_sign": {"agree": 26, "disagree": 0}, "on_each_pair's_order": {"agree": 277, "disagree": 4, "too_close_to_tell": 44}, "mean_difference": -0.185, "mean_absolute_difference_as_percent_of_the_mean_size": 5.2, "mean_absolute_difference_in_changes_between_members_as_percent_of_their_mean_size": 15.6}}}, {"quantity": "the barrier of the lowest hop found at charge +2 (the vacancy moves), in eV", "methods_and_checks": ["Plane-wave PAW DFT, in periodic amorphous cells of about 72 metal atoms that a learned potential quenched and r²SCAN relaxed. r²SCAN found the structures, and the hybrids are single points there. DD-PBE0 has 1/ε∞ of exact exchange, and HISS is a double range-separated hybrid. \"HSE06, relaxed\" is no single point, but has each structure converged again in HSE06. At each charge DFT relaxed starting structures about the site, and for a full shell that stayed there a learned potential proposed more. The lowest form at the site was taken, which needn't be the lowest in the cell. Where hops were searched, it then settled, step by step, into any lower minimum that it reaches with its electrons kept, either over less than 0.2 eV or, if that minimum is no hop away, by a way no higher than its lowest hop. Values are for the settled form unless they say otherwise. A vacancy lies at that O site of the perfect film which is left over when all O are matched to those by the least movement, so it can move while trapped electrons stay on some of the same metals. An ionised one often settles at another site, and its main level then includes that move. Annealing, which wasn't done, would let an ionised one find lower sites and the glass close up further about it, and so raise its levels. A hop moves an O or H by over 1.5 Å to another site, or changes what an H is bonded to. It keeps any trapped electrons at every minimum and saddle on its way, and in r²SCAN has a barrier back of at least 0.15 eV. Its barrier is r²SCAN's highest saddle over the start, with no zero-point energy or correction for images. Where it has several, those within 0.1 eV of that one were tested too, and some lower ones, as where its prefactor is large. Its rate adds the waiting time over any of them that lengthens the wait by a quarter or more in some method. An untested one may still be the slowest. A rate is along that one way, and counts no time in any minimum but the start. A hop's end may fall further. A single hop may be undone, so these aren't the activation energies of diffusion. A hop is a site's lowest of its sort in r²SCAN, even where the defect would sooner ionise. A site has no value where none of that sort was converged, and may have none where its search suggests a lower one, so those that have one needn't be typical. Nor has it one in a method in which the hop is shallow, with a filled level at its start or a counted saddle over the conduction edge or within 0.3 eV of it. Against the RPA at the same structures, 36 barriers of defects with H were on average 12% lower in r²SCAN, and 7 to 8% in HSE06 and DD-PBE0, while HISS's scattered by 12%. For 24 of bare vacancies, the root mean square difference was 5% in HSE06 and DD-PBE0, 10% in r²SCAN and 14% in HISS. Converged again in cells eight times as large, in r²SCAN at the lower cutoff, 61 barriers moved by 0.10 eV (root mean square; 12% of their mean), and most where the defect rearranges the film widely. Nine more had saddles whose filled level lay over r²SCAN's conduction edge or within 0.3 eV of it, and at least four of those ionised. Even with their electrons kept at the defect, the nine fell by 25% on average (17% in HSE06 at those structures), and two by over 75%. We found no measured barrier or rate that is known to be this defect's, so these values are unchecked. Models of films' anneals and transistors' drift that were built on like calculations have missed their tests against measurements."], "members": [{"member": "cell 1, site 129 (In3Zn)", "r²SCAN": 0.55, "HSE06": 0.6, "DD-PBE0": 0.6, "HISS": 0.6, "HSE06, relaxed": 0.61}, {"member": "cell 1, site 89 (InZn3)", "r²SCAN": 0.39, "HSE06": 0.39, "DD-PBE0": 0.4, "HISS": 0.44}, {"member": "cell 1, site 91 (InZn3)", "note": "Its own metals are Zn4.", "r²SCAN": 0.3, "HSE06": 0.33, "DD-PBE0": 0.34, "HISS": 0.48, "HSE06, relaxed": 0.33}, {"member": "cell 1, site 94 (In2Zn)", "r²SCAN": 0.31, "HSE06": 0.21, "DD-PBE0": 0.22, "HISS": 0.15, "HSE06, relaxed": 0.22}, {"member": "cell 2, site 113 (In2Zn2)", "note": "Its own metals are InZn4.", "r²SCAN": 0.76, "HSE06": 0.76, "DD-PBE0": 0.77, "HISS": 0.86, "HSE06, relaxed": 0.77}, {"member": "cell 2, site 122 (In2Zn2)", "r²SCAN": 1.1, "HSE06": 1.29, "DD-PBE0": 1.29, "HISS": 1.63, "HSE06, relaxed": 1.28}, {"member": "cell 2, site 130 (InZn3)", "note": "Its own metals are In2Zn2.", "r²SCAN": 0.5, "HSE06": 0.52, "DD-PBE0": 0.53, "HISS": 0.57, "HSE06, relaxed": 0.52}, {"member": "cell 2, site 141 (InZn3)", "note": "Its own metals are In3Zn.", "r²SCAN": 0.5, "HSE06": 0.6, "DD-PBE0": 0.6, "HISS": 0.68, "HSE06, relaxed": 0.6}, {"member": "cell 3, site 102 (In2Zn2)", "note": "Its own metals are In4.", "r²SCAN": 0.31, "HSE06": 0.39, "DD-PBE0": 0.39, "HISS": 0.49, "HSE06, relaxed": 0.39}, {"member": "cell 3, site 128 (InZn3)", "r²SCAN": 0.61, "HSE06": 0.69, "DD-PBE0": 0.7, "HISS": 0.87, "HSE06, relaxed": 0.7}, {"member": "cell 3, site 134 (InZn3)", "note": "Its defect led to a lower form of the cell.", "r²SCAN": 0.51, "HSE06": 0.61, "DD-PBE0": 0.61, "HISS": 0.72, "HSE06, relaxed": 0.62}, {"member": "cell 3, site 77 (In2Zn2)", "note": "Its own metals are Zn4.", "r²SCAN": 0.37, "HSE06": 0.36, "DD-PBE0": 0.36, "HISS": 0.35, "HSE06, relaxed": 0.37}, {"member": "cell 4, site 100 (InZn3)", "r²SCAN": 0.66, "HSE06": 0.65, "DD-PBE0": 0.64, "HISS": 0.54, "HSE06, relaxed": 0.65}, {"member": "cell 4, site 144 (Zn4)", "r²SCAN": 0.39, "HSE06": 0.39, "DD-PBE0": 0.39, "HISS": 0.45}, {"member": "cell 4, site 77 (InZn3)", "r²SCAN": 0.55, "HSE06": 0.57, "DD-PBE0": 0.57, "HISS": 0.63, "HSE06, relaxed": 0.57}, {"member": "cell 5, site 112 (InZn3)", "note": "Its own metals are Zn4. Its defect led to a lower form of the cell.", "r²SCAN": 0.46, "HSE06": 0.4, "DD-PBE0": 0.4, "HISS": 0.3, "HSE06, relaxed": 0.4}, {"member": "cell 5, site 138 (In3Zn)", "r²SCAN": 0.65, "HSE06": 0.69, "DD-PBE0": 0.7, "HISS": 0.79, "HSE06, relaxed": 0.69}, {"member": "cell 5, site 72 (Zn4)", "r²SCAN": 0.3, "HSE06": 0.27, "DD-PBE0": 0.27, "HISS": 0.28, "HSE06, relaxed": 0.27}, {"member": "cell 6, site 104 (Zn4)", "r²SCAN": 0.39, "HSE06, relaxed": 0.4}, {"member": "cell 6, site 133 (In2Zn)", "r²SCAN": 0.42, "HSE06": 0.33, "DD-PBE0": 0.34, "HISS": 0.33, "HSE06, relaxed": 0.34}, {"member": "cell 6, site 146 (InZn3)", "note": "Its own metals are In2Zn2.", "r²SCAN": 1.34, "HSE06": 1.22, "DD-PBE0": 1.23, "HISS": 1.21, "HSE06, relaxed": 1.22}, {"member": "cell 6, site 74 (In2Zn2)", "note": "Its own metals are InZn3.", "r²SCAN": 0.35, "HSE06": 0.34, "DD-PBE0": 0.35, "HSE06, relaxed": 0.35}, {"member": "cell 7, site 129 (InZn3)", "note": "Its defect led to a lower form of the cell.", "r²SCAN": 0.39, "HISS": 0.46, "HSE06, relaxed": 0.4}, {"member": "cell 7, site 131 (InZn3)", "note": "Its own metals are InZn2.", "r²SCAN": 0.53, "HSE06": 0.57, "DD-PBE0": 0.57, "HISS": 0.63, "HSE06, relaxed": 0.55}, {"member": "cell 7, site 83 (InZn3)", "r²SCAN": 0.72, "HSE06": 0.87, "DD-PBE0": 0.88, "HISS": 1.11, "HSE06, relaxed": 0.86}, {"member": "cell 7, site 93 (In2Zn2)", "r²SCAN": 0.21, "HSE06": 0.29, "DD-PBE0": 0.3, "HSE06, relaxed": 0.3}]}, {"quantity": "the barrier of the lowest hop found at charge 0 (the vacancy moves), in eV", "methods_and_checks": ["Plane-wave PAW DFT, in periodic amorphous cells of about 72 metal atoms that a learned potential quenched and r²SCAN relaxed. r²SCAN found the structures, and the hybrids are single points there. DD-PBE0 has 1/ε∞ of exact exchange, and HISS is a double range-separated hybrid. \"HSE06, relaxed\" is no single point, but has each structure converged again in HSE06. At each charge DFT relaxed starting structures about the site, and for a full shell that stayed there a learned potential proposed more. The lowest form at the site was taken, which needn't be the lowest in the cell. Where hops were searched, it then settled, step by step, into any lower minimum that it reaches with its electrons kept, either over less than 0.2 eV or, if that minimum is no hop away, by a way no higher than its lowest hop. Values are for the settled form unless they say otherwise. A vacancy lies at that O site of the perfect film which is left over when all O are matched to those by the least movement, so it can move while trapped electrons stay on some of the same metals. An ionised one often settles at another site, and its main level then includes that move. Annealing, which wasn't done, would let an ionised one find lower sites and the glass close up further about it, and so raise its levels. A hop moves an O or H by over 1.5 Å to another site, or changes what an H is bonded to. It keeps any trapped electrons at every minimum and saddle on its way, and in r²SCAN has a barrier back of at least 0.15 eV. Its barrier is r²SCAN's highest saddle over the start, with no zero-point energy or correction for images. Where it has several, those within 0.1 eV of that one were tested too, and some lower ones, as where its prefactor is large. Its rate adds the waiting time over any of them that lengthens the wait by a quarter or more in some method. An untested one may still be the slowest. A rate is along that one way, and counts no time in any minimum but the start. A hop's end may fall further. A single hop may be undone, so these aren't the activation energies of diffusion. A hop is a site's lowest of its sort in r²SCAN, even where the defect would sooner ionise. A site has no value where none of that sort was converged, and may have none where its search suggests a lower one, so those that have one needn't be typical. Nor has it one in a method in which the hop is shallow, with a filled level at its start or a counted saddle over the conduction edge or within 0.3 eV of it. Against the RPA at the same structures, 36 barriers of defects with H were on average 12% lower in r²SCAN, and 7 to 8% in HSE06 and DD-PBE0, while HISS's scattered by 12%. For 24 of bare vacancies, the root mean square difference was 5% in HSE06 and DD-PBE0, 10% in r²SCAN and 14% in HISS. Converged again in cells eight times as large, in r²SCAN at the lower cutoff, 61 barriers moved by 0.10 eV (root mean square; 12% of their mean), and most where the defect rearranges the film widely. Nine more had saddles whose filled level lay over r²SCAN's conduction edge or within 0.3 eV of it, and at least four of those ionised. Even with their electrons kept at the defect, the nine fell by 25% on average (17% in HSE06 at those structures), and two by over 75%. We found no measured barrier or rate that is known to be this defect's, so these values are unchecked. Models of films' anneals and transistors' drift that were built on like calculations have missed their tests against measurements."], "members": [{"member": "cell 1, site 89 (InZn3)", "note": "In r²SCAN it would probably ionise first.", "r²SCAN": 1.63, "HSE06": 1.68, "DD-PBE0": 1.68, "HISS": 1.56}, {"member": "cell 1, site 91 (InZn3)", "note": "In r²SCAN it would probably ionise first.", "HSE06": 2.09, "DD-PBE0": 2.09, "HISS": 2.04, "HSE06, relaxed": 2.09}, {"member": "cell 2, site 113 (In2Zn2)", "note": "In r²SCAN it would probably ionise first.", "HSE06": 1.93, "DD-PBE0": 1.96, "HISS": 2.11, "HSE06, relaxed": 1.94}, {"member": "cell 2, site 122 (In2Zn2)", "note": "In r²SCAN it would probably ionise first.", "DD-PBE0": 1.5}, {"member": "cell 2, site 130 (InZn3)", "note": "In r²SCAN it would probably ionise first.", "DD-PBE0": 1.09, "HISS": 1.4}, {"member": "cell 2, site 141 (InZn3)", "note": "In r²SCAN it would probably ionise first.", "DD-PBE0": 0.98, "HISS": 1.2}, {"member": "cell 3, site 102 (In2Zn2)"}, {"member": "cell 3, site 128 (InZn3)", "note": "In r²SCAN it would probably ionise first.", "DD-PBE0": 1.2}, {"member": "cell 4, site 120 (In2Zn2)", "note": "In r²SCAN it would probably ionise first.", "DD-PBE0": 1.42, "HISS": 1.64}, {"member": "cell 4, site 77 (InZn3)", "note": "In r²SCAN it would probably ionise first.", "DD-PBE0": 1.57}, {"member": "cell 5, site 93 (In2Zn)", "note": "In r²SCAN it would probably ionise first.", "DD-PBE0": 1.38}, {"member": "cell 6, site 146 (InZn3)", "note": "In r²SCAN it would probably ionise first.", "DD-PBE0": 1.27, "HISS": 1.57, "HSE06, relaxed": 1.21}, {"member": "cell 6, site 74 (In2Zn2)", "note": "In r²SCAN it would probably ionise first.", "DD-PBE0": 1.23}, {"member": "cell 7, site 131 (InZn3)", "note": "In r²SCAN it would probably ionise first.", "DD-PBE0": 2.57}]}]}